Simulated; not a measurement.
{"formula": "Ti8CrGe2", "space_group": "Immm", "property": "plasma frequency and Fermi velocity", "method": {"name": "r²SCAN", "program": "The DFT code and BoltzTraP2 26.3.1", "known_error": "In our tests on 28 metals, its plasma frequencies missed the measured ones by 13% in the median and were mostly too high, most of all in the magnets Fe and FeSn, at 1.7 and 2.6 times the measured."}, "notes": ["BoltzTraP2 interpolated the bands from 4788 irreducible k-points. The sums over the Fermi surface are at 300 K, without spin–orbit coupling. The plasma frequency is Drude's, unscreened. All electrons are taken to have one mean free path λ, which isn't calculated. Correlations that make electrons heavier are left out.", "These are the figures of the magnetic order that is given, and can change much with that order.", "The remaining notes are on the crystal's structure and ground state.", "r²SCAN puts the magnetic metals Cr, Fe and Co too low in energy beside many of their compounds, so one that has been made can seem unstable, most of all where that element is among its competing phases.", "r²SCAN can give a metal moments that are too large, or that the real one lacks, and can choose the wrong order."], "values": {"plasma_frequency_eV": 1.91, "rms_fermi_velocity_1e5_m_per_s": 2.0, "resistivity_times_mean_free_path_1e-16_ohm_m2": 29.7, "lowest_plasma_frequency_eV": 1.4, "highest_plasma_frequency_eV": 2.15, "resistivity_times_mean_free_path_along_best_axis_1e-16_ohm_m2": 24.6, "resistivity_times_mean_free_path_along_worst_axis_1e-16_ohm_m2": 45.5}, "structure": {"cell": {"a": 4.556, "b": 6.002, "c": 12.92}, "sites": [["Ti", "4g", 0, 0.261, 0], ["Ti", "4i", 0, 0, 0.1763], ["Ti", "8l", 0, 0.2332, 0.3658], ["Cr", "2b", 0, 0.5, 0.5], ["Ge", "4j", 0.5, 0, 0.3136]], "relaxed_in": "r²SCAN", "starting_structure": "a calculated one from the Alexandria database"}, "ground_state": {"method": "r²SCAN", "program": "dft", "energy_above_hull_meV_per_atom": 100, "magnetic_order": "antiferromagnetic"}, "notes_on_the_results": {"notes": ["The plasma frequency is 2.15 eV along b, 2.09 along a and 1.40 along c, with a root mean square of 1.91. On their own k-mesh, these sums have 0.56 states per eV and atom at the Fermi level.", "The resistivity times λ is 24.6 × 10⁻¹⁶ Ω m² along a, 25.9 along b and 45.5 along c, with a harmonic mean of 29.7."]}, "run_times": {"this_property": ["r²SCAN single point with band energies, 26 runs (22 atoms, 288 k-points, spin-polarised): from 87 s (bands at 436 k-points) to 5.5 min (bands at 320 k-points) on 16 vCPUs, summing to 78 min.", "BoltzTraP2, band interpolation and Boltzmann transport, 5 runs (22 atoms): from 5 s (26 bands, 50 irreducible k-points) to 22 s (28 bands, 1,815 irreducible k-points) on 4 vCPUs (AMD EPYC), summing to 45 s.", "BoltzTraP2, band interpolation and Boltzmann transport (22 atoms, 28 bands, 4,788 irreducible k-points): 81 s on 32 vCPUs (AMD EPYC).", "Together these used 22 vCPU-hours."]}}